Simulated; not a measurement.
{"formula": "Ag5Al6", "space_group": "C2/m", "property": "plasma frequency and Fermi velocity", "method": {"name": "r²SCAN", "program": "The DFT code and BoltzTraP2 26.3.1", "known_error": "In our tests on 28 metals, its plasma frequencies missed the measured ones by 13% in the median and were mostly too high, most of all in the magnets Fe and FeSn, at 1.7 and 2.6 times the measured."}, "notes": ["BoltzTraP2 interpolated the bands from 6667 irreducible k-points. The sums over the Fermi surface are at 300 K, without spin–orbit coupling. The plasma frequency is Drude's, unscreened. All electrons are taken to have one mean free path λ, which isn't calculated. Correlations that make electrons heavier are left out."], "structure": {"cell": {"a": 9.301, "b": 2.881, "c": 13.492, "beta": 90.57}, "sites": [["Ag", "2a", 0, 0, 0], ["Ag", "4i", 0.1748, 0, 0.2806], ["Ag", "4i", 0.2661, 0, 0.9029], ["Al", "4i", 0.0969, 0, 0.6388], ["Al", "4i", 0.367, 0, 0.5416], ["Al", "4i", 0.4585, 0, 0.1788]], "relaxed_in": "r²SCAN", "starting_structure": "a calculated one from the Alexandria database"}, "values": {"plasma_frequency_eV": 6.28, "rms_fermi_velocity_1e5_m_per_s": 9.19, "resistivity_times_mean_free_path_1e-16_ohm_m2": 12.4, "lowest_plasma_frequency_eV": 5.41, "highest_plasma_frequency_eV": 6.7, "resistivity_times_mean_free_path_along_best_axis_1e-16_ohm_m2": 10.8, "resistivity_times_mean_free_path_along_worst_axis_1e-16_ohm_m2": 16.2}, "ground_state": {"method": "r²SCAN", "program": "dft", "energy_above_hull_meV_per_atom": 28, "magnetic_order": "none"}, "notes_on_the_results": {"notes": ["The plasma frequency is 6.70 eV at 5° from [10−1], 6.64 along b and 5.41 at 26° from [101], with a root mean square of 6.28. On their own k-mesh, these sums have 0.29 states per eV and atom at the Fermi level.", "The resistivity times λ is 10.8 × 10⁻¹⁶ Ω m² at 3° from [10−1], 11.3 along b and 16.2 at 24° from [101], with a harmonic mean of 12.4."]}, "run_times": {"this_property": ["r²SCAN single point with band energies, 16 runs (11 atoms, 300 k-points): from 10 s (bands at 125 k-points) to 26 s (bands at 1,111 k-points) on 16 vCPUs (AMD EPYC), summing to 4.8 min.", "BoltzTraP2, band interpolation and Boltzmann transport, 4 runs (11 atoms): from 10 s (5 bands, 125 irreducible k-points) to 35 s (6 bands, 2,378 irreducible k-points) on 4 vCPUs (AMD EPYC), summing to 76 s.", "BoltzTraP2, band interpolation and Boltzmann transport (11 atoms, 6 bands, 6,667 irreducible k-points): 1.9 min on 32 vCPUs (AMD EPYC).", "Together these used 2.4 vCPU-hours."]}}